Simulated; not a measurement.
{"formula": "BaAgSeF", "space_group": "P4/nmm", "property": "point defect", "of": {"defect": "Se vacancy"}, "method": {"name": "DD-RSH-CAM supercell at one k-point, with the atoms held where r²SCAN left them after a search in PBEsol, and corrected for its size", "program": "VASP 6.6.1, with our DFT code for the band gap and the permittivities, and pydefect 0.10.1 for the correction", "known_error": "Seven anion vacancies' levels were 0.2 eV from measured ones on average."}, "notes": ["Charges from +2 to −4 were calculated, in a supercell of 48 atoms whose images lie 9.7 Å apart. There, at one mean-value k-point, away from Γ, VASP relaxed 20 defect structures with PBEsol, and then, with r²SCAN, the best at each charge that the defect held. A relaxation stops, often at its first step in the second functional, once it is predicted to gain under 4 meV more in the first or 8 meV in the second, and that gain is counted. One that runs out of steps may have up to 50 meV left. The size correction (after Kumagai and Oba) uses a static permittivity of 12.7 to 14.8 by axis.", "The remaining notes are on the crystal's structure and ground state.", "r²SCAN puts Cu's and Ag's filled d levels too high, so such a compound's gap is typically 0.6 to 1.1 eV too narrow, and can close."], "caution": "Some of these results are doubtful; see the notes after them.", "structure": {"origin_choice": 2, "cell": {"a": 4.354, "c": 9.489}, "sites": [["Ag", "2a", 0.75, 0.25, 0], ["Ba", "2c", 0.25, 0.25, 0.3411], ["Se", "2c", 0.25, 0.25, 0.8185], ["F", "2b", 0.75, 0.25, 0.5]], "relaxed_in": "r²SCAN", "starting_structure": "a calculated one from the Materials Project"}, "values": {"host_band_gap_eV": 3.02, "stable_charges": [2, 1, 0], "transition_levels": [{"charges": "+2/+1", "above_valence_band_eV": 1.23, "below_conduction_band_eV": 1.78}, {"charges": "+1/0", "above_valence_band_eV": 1.33, "below_conduction_band_eV": 1.69}]}, "ground_state": {"method": "r²SCAN", "program": "our DFT code", "energy_above_hull_meV_per_atom": 0, "magnetic_order": "none"}, "notes_on_the_results": {"notes": ["VASP then ran DD-RSH-CAM on seven of the defect's structures and on the perfect cell, with the atoms held. Those are the states that were stable in r²SCAN or might become so, and the hybrid hasn't tested any other charge. The valence-band top is the perfect cell's highest level, moved by r²SCAN's step from its k-point to the true top, and the gap of 3.0 eV is DD-RSH-CAM's by our DFT code. DD-RSH-CAM's share of exact exchange falls from 100% at short range to 20% at long range, which is the inverse of the crystal's electronic permittivity, and is half way between at 0.4 Å.", "As the Fermi level rises through the gap, the defect's charge goes from +2 to +1, then 0. (+2/+1) lies 1.23 eV above the valence-band top and 1.78 eV below the conduction-band bottom. (+1/0) lies 1.33 eV above the valence-band top and 1.69 eV below the conduction-band bottom. No negative state was found to be stable in the gap (though the crossing (0/−1) lies only 0.22 eV inside the conduction band).", "Counting from the valence-band top, the study from r²SCAN's energies, in HSE06's gap of 2.3 eV, has (+2/+1) at 0.66 eV; (+1/0) at 0.68 eV. That puts (+2/+1) 1.60 eV and (+1/0) 1.58 eV below HSE06's conduction-band bottom.", "At a charge of +2, its 4 nearest Ag (at first 2.78 Å away) move about 0.4 Å outwards. At a charge of +1, with one unpaired electron, its 4 nearest Ag (at first 2.78 Å away) move about 0.1 Å inwards. At a charge of 0, its 4 nearest Ag (at first 2.78 Å away) move about 0.3 Å inwards.", "The charge +1 is stable by only 0.05 eV, which is within this method's error, so it may not be stable at all. In our tests on seven alkali halides, DD-RSH-CAM's gap was within 0.45 eV of the measured one in five, and 0.8 and 1.3 eV too wide in the two fluorides. So this gap may be too wide, and levels may lie nearer one edge or both than is given."]}, "run_times": {"this_property": ["Our DFT code, r²SCAN DFPT permittivity and Born charges with their ground state (8 atoms, 72 k-points, further k-points of its own for the field's response): 2.1 min on 4 vCPUs (Intel Xeon).", "Our DFT code, RPA@r²SCAN dielectric matrix at one q-point with its ground state (8 atoms, 4 k-points, 751 empty bands, 150 eV screening cutoff): 17 s on 16 vCPUs (Intel Xeon).", "Our DFT code, DD-RSH-CAM single point (8 atoms, 64 k-points): 40 s on 16 vCPUs (Intel Xeon).", "Our DFT code, r²SCAN single point (8 atoms, 64 k-points): 11 s on 4 vCPUs (AMD EPYC).", "Our DFT code, HSE06 single point (8 atoms, 64 k-points): 13 s on 16 vCPUs (AMD EPYC).", "Our DFT code, r²SCAN single point with band energies (8 atoms, 147 k-points, bands at 4 k-points): 11 s on 4 vCPUs (AMD EPYC).", "Our DFT code, r²SCAN DFPT Γ-point phonons, permittivity and Born charges with their ground state (8 atoms, 72 k-points, further k-points of its own for the field's response): 31 s on 16 vCPUs (AMD EPYC).", "pydefect, finite-size charge corrections, 29 runs: 2 to 4 s each on 4 vCPUs, summing to 77 s.", "Its runs, timed or not, include those on the perfect crystal, and the semilocal search for the defect's structures."]}}